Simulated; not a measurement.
{"material": "amorphous Si₇₆B₂₄ oxynitride with 30% N", "nominal_atomic_percent": {"B": 9.11, "N": 18.61, "O": 43.43, "Si": 28.84}, "how_its_cells_were_made": "The learned potential PET-MAD-S 1.6 cooled 6 melts of about 101 atoms (starting temperature 4300 to 4500 K) at 120 K/ps, with its pressure corrected to DFT's, to 45% of their starting temperature, and then to 300 K in a few ps. VASP, in r²SCAN+rVV10 without spin, then relaxed each glass's atoms and volume at 0 K. Springs kept the hot anions from pairing. So fast a quench leaves more disorder than a real glass has, and the composition may really crystallise or unmix.", "caution": "Some of these results are doubtful; see the notes after them.", "cells": 6, "density": {"method": "The volume that VASP's r²SCAN+rVV10 gave after the learned potential's quench.", "known_error": "It was 4% from the measured density (root mean square) in 45 oxide glasses and dense films.", "g_per_cm3": 2.41}, "thermal_conductivity": {"method": "Calculated by the harmonic theory of Allen and Feldman, in r²SCAN+rVV10 without spin, by our plane-wave PAW DFT code. That relaxed each cell's atoms again at its volume, to 0.003 eV/Å, and found its force constants by perturbation theory, at 500 eV and Γ. They were interpolated to 4×4×4 wavevectors, with the long-ranged forces of the Born charges. A mode's diffusivity sums its couplings to the others by the heat flux, and we gave that sum's delta function a Gaussian's standard deviation of 1.6 to 1.8 meV, which is four spacings of the lower half of the modes. The modes have Bose–Einstein statistics, and the structure is frozen at every temperature. Anharmonicity, the long free paths of sound waves, any electrons' heat and a film's interfaces are left out.", "known_error": "It usually reads low, and it failed its check on films. For about 55 bulk oxide glasses at room temperature, it gave a median 0.8 of the measured value, and 0.65 to 1.1 for eight in ten. About a quarter of those were measured as diffusivities, which we multiplied by our own heat capacities. For 19 oxide and nitride films the median was 0.8 too, but that range was 0.5 to 1.6, and it predicted the changes between one laboratory's films no better than assuming none. In–Zn and In–Ga–Zn oxides read 0.45 to 0.75, and no oxide of Hf or Zr could be checked. Other temperatures are nearly unchecked, and the cold values can be much lower still, as Si₃N₄'s was at 100 K.", "numerical_tests": "In tests on three to fourteen oxide cells each, other k-points, a higher cutoff or HSE06 moved the value at 300 K by under 2%. Twice the atoms moved Al₂O₃'s by 2%, and SiO₂'s by −1 ± 8%. VASP's force constants, with our own sum, agreed within 3% in two cells.", "at_300_k_w_per_m_k": 0.915, "its_standard_error_over_the_cells": 0.02, "by_cell_at_300_k_w_per_m_k": {"1": 0.859, "2": 0.955, "3": 0.879, "4": 0.933, "5": 0.952, "6": 0.913}, "thermal_diffusivity_at_300_k_mm2_per_s": 0.509, "by_temperature_w_per_m_k": {"100 K": 0.404, "150 K": 0.59, "200 K": 0.729, "250 K": 0.834, "300 K": 0.915, "400 K": 1.03, "500 K": 1.1, "600 K": 1.15}}, "minimum_thermal_conductivity": {"method": "Cahill and Pohl's formula, for comparison, with the speeds of sound from Voigt's averages of VASP's r²SCAN+rVV10 elastic constants. For those a learned potential proposed how the ions follow a strain.", "known_error": "For about 75 oxides and nitrides, the value at 300 K was a median 1.0 times the measured one, and 0.7 to 1.6 for eight in ten. Such cells' Young's moduli average about a fifth under the measured ones, so the speeds are probably a tenth low.", "longitudinal_and_transverse_speeds_km_per_s": [6.82, 3.99], "at_300_k_w_per_m_k": 1.2, "at_high_temperature_w_per_m_k": 1.5}, "thermodynamics": {"method": "Our harmonic sums over the same r²SCAN+rVV10 modes of our DFT code, at constant volume.", "known_error": "They weren't checked against measurements. They leave out anharmonicity, expansion, the glass transition and the configurational entropy.", "heat_capacity_j_per_g_k": {"100 K": 0.235, "150 K": 0.388, "200 K": 0.525, "250 K": 0.643, "300 K": 0.745, "400 K": 0.903, "500 K": 1.01, "600 K": 1.09}, "vibrational_entropy_at_300_k_j_per_k_and_mole_of_atoms": 12.2, "zero_point_energy_mev_per_atom": 113.0}, "vibrations": {"method": "Our sums over the same harmonic r²SCAN+rVV10 modes and Allen–Feldman diffusivities of our DFT code, with the cells pooled. A participation ratio is 1 where all atoms share a mode's energy equally.", "known_error": "They weren't checked against measurements. In four cells of various glasses, VASP's wavenumbers agreed within about 5 cm⁻¹ (root mean square). So small a cell describes the lowest band poorly, and overstates a localised mode's participation ratio.", "columns": ["per cent of the modes", "their mean diffusivity in mm²/s", "per cent of the conductivity at 300 K", "their mean participation ratio at Γ", "per cent of the infrared intensity at Γ, by the Born charges of every cell"], "by_wavenumber_per_cm": {"0 to 100": [4.0, 0.979, 13.6, 0.4, 0.0], "100 to 200": [9.9, 0.73, 24.5, 0.45, 0.2], "200 to 300": [10.8, 0.62, 20.9, 0.46, 0.8], "300 to 400": [12.2, 0.488, 16.7, 0.47, 3.2], "400 to 500": [11.0, 0.364, 9.8, 0.44, 6.1], "500 to 600": [6.6, 0.308, 4.2, 0.38, 3.6], "600 to 700": [7.0, 0.321, 3.7, 0.3, 3.7], "700 to 800": [7.3, 0.306, 3.0, 0.33, 5.9], "800 to 900": [7.0, 0.186, 1.4, 0.24, 11.7], "900 to 1000": [5.3, 0.14, 0.6, 0.16, 13.5], "1000 to 1100": [7.2, 0.191, 0.8, 0.18, 19.9], "1100 to 1200": [5.3, 0.255, 0.6, 0.17, 12.1], "1200 to 1300": [2.8, 0.21, 0.2, 0.1, 6.9], "1300 to 1400": [1.9, 0.165, 0.1, 0.07, 5.7], "1400 to 1500": [1.1, 0.136, 0.0, 0.04, 3.5], "1500 to 1600": [0.2, 0.054, 0.0, 0.02, 0.4], "1800 to 1900": [0.1, 0.044, 0.0, 0.02, 0.4], "1900 to 2000": [0.3, 0.042, 0.0, 0.02, 1.5], "2000 to 2100": [0.1, 0.037, 0.0, 0.02, 0.8]}}, "dielectric_response": {"method": "Perturbation theory in r²SCAN+rVV10 by our DFT code, on a shifted 2×2×2 mesh, with the ions' part from the harmonic modes at Γ. One soft mode can dominate that part in a cell, so these are medians over every cell.", "known_error": "These weren't themselves checked against measurements. In 356 oxide cells both constants were a median 2% above those of a method in VASP, whose static constant erred by about 25% against measured oxides. That one was 1.6 to 1.8 times too high for five of nine films with much La or Zr, and only 0.4 to 0.6 of the four highest measured constants, those of Nb₂O₅, SrTa₂O₆, LaLuO₃ and a bismuth borate.", "electronic_dielectric_constant": 2.64, "static_dielectric_constant": 4.79, "mean_born_charges_e": {"B": 2.03, "N": -1.99, "O": -1.72, "Si": 3.23}}, "notes_on_the_results": {"caution": ["In these cells, as last relaxed in r²SCAN+rVV10 by our DFT code, boron has only two neighbours within 2 Å at 8 of 55 sites. The learned potential's fast quench often leaves such atoms, which a real glass needn't have. In r²SCAN+rVV10, cells with them typically have a harmonic mode at 1,800 to 2,100 cm⁻¹, which cells without them lack."]}, "run_times": ["r²SCAN+rVV10 relaxation, perturbation theory with a field and Allen–Feldman sums in our DFT code, 6 runs (100 to 103 atoms): 358 to 538 s each on 16 vCPUs (AMD EPYC)."]}